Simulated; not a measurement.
{"formula": "LaY3Mg2", "space_group": "P4/mmm", "property": "a calculation that gave no result", "of": {"calculation": "the spins' linear response", "settings": {"transition": "Curie", "functional": "r2SCAN"}}, "method": {"name": "the spins' linear response, for the crystal as relaxed in r²SCAN", "program": "dft"}, "caution": "The crystal's structure or ground state is in some doubt; see the notes after the results.", "structure": {"cell": {"a": 3.782, "c": 12.744}, "sites": [["La", "1a", 0, 0, 0], ["Y", "1d", 0.5, 0.5, 0.5], ["Y", "2h", 0.5, 0.5, 0.1984], ["Mg", "2g", 0, 0, 0.3498]], "relaxed_in": "r²SCAN", "starting_structure": "a calculated one from the Alexandria database"}, "ground_state": {"method": "r²SCAN", "program": "dft", "energy_above_hull_meV_per_atom": 28, "magnetic_order": "ferromagnetic", "kind_of_order_is_decided_in_this_method": false}, "notes_on_the_results": {"notes": ["The calculation in r²SCAN gave no ordering temperature. The response couldn't be completed, as happens where a moment dies on the finer mesh or the state is unstable, so there are no values.", "The remaining notes are on the crystal's structure and ground state.", "The magnetic order is undecided, since the lowest states are too close to rank with confidence. DFT often gives a metal weak moments that the real one lacks, so this one's may not be real."]}, "run_times": {"this_calculation": ["r²SCAN single point (6 atoms, 100 k-points, spin-polarised, light settings): 9 s on 4 vCPUs (AMD EPYC).", "r²SCAN single point with exchange couplings, stopped by an error (6 atoms, 486 k-points, spin-polarised): 47 s on 16 vCPUs (AMD EPYC).", "Together these used 13 vCPU-minutes."]}}